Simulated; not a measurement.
{"formula": "Fe2Pd7", "space_group": "Fmmm", "property": "vacancy", "of": {"defect": "Fe vacancy", "charge": 0}, "method": {"name": "r²SCAN supercell, relaxed in a fixed cell", "program": "dft", "known_error": "In 25 pure metals the vacancy's energy was 0.3 eV from the measured one on average and up to 1.1 eV off; no alloy or metallic compound was checked, and of magnetic compounds only two oxides, whose O vacancies were 0.3 and 0.9 eV too high."}, "notes": ["It is in a ferromagnetic supercell of 72 atoms that repeats every 11.1 Å.", "In the compound the chemical potential of Fe is at most its element's, and wherever it is lower, the vacancy costs less by as much.", "The remaining notes are on the crystal's structure and ground state.", "r²SCAN can give a metal moments that are too large, or that the real one lacks, and can choose the wrong order."], "structure": {"cell": {"a": 3.957, "b": 11.092, "c": 11.891}, "sites": [["Fe", "8i", 0, 0, 0.3424], ["Pd", "4a", 0, 0, 0], ["Pd", "8h", 0, 0.3344, 0], ["Pd", "16m", 0, 0.1562, 0.1715]], "relaxed_in": "r²SCAN", "starting_structure": "a guess, made by putting other elements into another crystal's structure, and relaxing or resizing it with learned potentials"}, "values": {"formation_energy_with_its_atom_put_in_its_element_eV": 1.61, "the_same_with_no_atom_moved_eV": 1.66, "element_as": "ferromagnetic bcc Fe (space group Im-3m)", "change_of_net_moment_muB": -3.9}, "ground_state": {"method": "r²SCAN", "program": "dft", "energy_above_hull_meV_per_atom": 0, "magnetic_order": "ferromagnetic"}, "notes_on_the_results": {"notes": ["Relaxing moves the nearest atoms: 10 Pd by 0.01 Å inwards on average; 2 Fe by 0.08 Å inwards.", "A learned potential (PET-OMat) gave DFT its first guess, and found no other low minimum by pushing the atoms around this vacancy."]}, "run_times": {"this_property": ["The learned potential PET-OMat, relaxations of a supercell with a vacancy (71 atoms, 1 defect position): 22 s on 16 vCPUs (Intel Xeon).", "r²SCAN relaxation in a fixed cell, 2 runs (16 k-points, spin-polarised, 4 steps): 1.8 min (71 atoms) and 1.8 min (72 atoms) on 16 vCPUs (AMD EPYC).", "r²SCAN single point, 3 runs (spin-polarised): from 81 s (71 atoms, 16 k-points) to 4.7 min (71 atoms, 144 k-points) on 16 vCPUs (AMD EPYC), summing to 7.6 min.", "r²SCAN single point (9 atoms, 128 k-points, spin-polarised): 41 s on 4 vCPUs (AMD EPYC).", "Together these used 3.1 vCPU-hours.", "Its runs, timed or not, include those on the perfect crystal, but not any shared ones behind its element's energy."]}}